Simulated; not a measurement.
{"formula": "GaAlP2", "space_group": "P-4m2", "property": "barrier to an ion's migration", "of": {"ion": "Al", "charge": 3, "mechanism": "interstitial", "path": "the easiest that leads in all three directions"}, "method": {"name": "r²SCAN in a supercell, on paths from nudged elastic bands in the learned potential PET-MAD", "program": "The DFT code, with UPET 0.3.1 and ASE 3.30 for the paths", "known_error": "For insulators' own interstitials we have compared only four barriers with measurements, and plain r²SCAN was 0.2 to 0.4 eV too low for F in three fluorites, and 0.06 for Ag in AgBr; the highest of those barriers is about 1.0 eV."}, "notes": ["The barrier is the least energy, above the lowest form of one isolated interstitial, at which the hops that were found join into one network in three directions. The energy to make the interstitial, its binding to other defects, and zero-point motion are left out.", "The supercell has 64 atoms and repeats every 10.9 Å, with the crystal's lattice held. The interstitial is made by adding Al³⁺, against a uniform background charge, so no polaron goes with it. A real interstitial may take a lower charge than that.", "The potential's own figures, the hops' lengths and the size corrections come from structures that the learned potential PET-MAD relaxed and DFT didn't. The potential was trained on r²SCAN, and has no notion of charge.", "Each energy has its own size correction, for the strain between the defect and its periodic copies, which the potential finds in a cell of 320 atoms.", "The search follows a limited number of forms and hops, and can miss a lower path.", "Fixed settings of the search for hops, unless a run says otherwise: BFGS relaxes the defect's forms to 0.015 eV/Å or for 150 steps, whichever comes first. Each hop is first relaxed halfway along, in up to 5 of the roomiest ways past the atoms in between. Only hops that may bear on a barrier, and a few more, get a band, by one of those ways. Another way gets one only if its middle lies below that band's top, so a lower way can be missed. A band starts with 5 to 9 images between its ends, and has springs of 1 eV/Å² and the improved tangent. FIRE moves it to 0.3 eV/Å or for 25 steps, and then, with its top image climbing and looser limits for the others, to 0.04 eV/Å or for 80 steps. A band that passes a resting place is split there. A top image that hasn't settled is then moved on its own, by BFGS. A hop is given up if its ends relax to other places, if over 0.12 eV/Å is left on its top image, or if an atom jumps over 2.2 Å between images. In a larger cell BFGS relaxes each form and saddle to 0.01 eV/Å or for 110 steps, with a saddle kept from moving along its band. Any band still running 120 minutes into the search is stopped, and so is any relaxation at 180 minutes.", "Fixed settings of DFT's correction of a hop: it takes up to 10 quasi-Newton steps, which start from the potential's force constants and move no atom over 0.2 Å. They end once the next is predicted to change the energy by under 0.02 eV, or 0.06 after the last that is allowed, and that change is added. A saddle whose first forces reach 0.15 eV/Å (rms) is also tested by a step off it, if any step is left.", "The remaining notes are on the crystal's structure and ground state.", "The gap in r²SCAN is typically 20 to 30% too narrow, by our tests."], "values": {"barrier_in_all_three_directions_eV": 1.37, "hops_calculated_in_DFT": [{"between": "form B and form C", "length_Å": 2.3, "direction": "along ⟨201⟩", "saddle_above_the_lowest_form_eV": 1.26}, {"between": "form A and form C", "length_Å": 2.42, "direction": "along ⟨201⟩", "saddle_above_the_lowest_form_eV": 1.37}], "energy_above_the_lowest_form_eV": {"form A": 0.0, "form B": 0.03}, "neighbours_of_the_moving_ion": {"at_the_limiting_saddle": "3 P at 2.32 Å and 1 Ga at 2.55 Å", "nearest_other_atom_there": "Al at 2.60 Å", "nearest_P_there_had_they_not_moved": "2.30 to 2.36 Å"}, "size_correction_in_the_barrier_eV": 0.04, "by_the_learned_potential_alone": {"barrier_in_all_three_directions_eV": 1.3, "energies_along_the_limiting_hop_without_size_correction_eV": [0.0, 0.27, 0.91, 1.26, 1.11, 0.78, 0.64], "limiting_hop_bows_by_Å": 0.0}}, "structure": {"cell": {"a": 3.867, "c": 5.464}, "sites": [["Ga", "1a", 0, 0, 0], ["Al", "1c", 0.5, 0.5, 0.5], ["P", "2g", 0, 0.5, 0.2501]], "relaxed_in": "r²SCAN", "starting_structure": "a calculated one from the Materials Project"}, "ground_state": {"method": "r²SCAN", "program": "dft", "energy_above_hull_meV_per_atom": 4, "magnetic_order": "none"}, "notes_on_the_results": {"notes": ["As the potential relaxes it, without DFT, the interstitial can rest in several forms. Form A is at (0.00, 0.00, 0.50), with 4 P at 2.37 Å and 2 Ga at 2.89 Å. Form B, which is 0.12 eV higher, is at (0.50, 0.50, 0.00), with 4 P at 2.36 Å and 4 Ga at 2.90 Å. Form C, which is 0.74 eV higher, is at (0.50, 0.00, 0.23), with 2 Ga at 2.57 Å and 6 P at 2.62 to 2.81 Å.", "On the potential's interstitial and saddle, r²SCAN found forces of 0.17 eV/Å (rms). Relaxing them in r²SCAN moved atoms by up to 0.20 Å. That took 1 step for the interstitial and 1 step for the saddle.", "Of 4 candidate hops, the potential has a finished band for each. With no correction for the cell's size, it has the limiting hop's top at 1.26 eV. The lowest hops that this calculation left to the potential are one from form C to form C, in which 2 atoms move together, by 2.42 and 2.42 Å, with its top at 1.56 eV; one from form C to form C, in which 2 atoms move together, by 2.43 and 2.42 Å, at 1.66 eV.", "The easiest path, which crosses the crystal in the ab plane, takes 1.26 eV, by a calculation that rests partly on structures which only the potential relaxed.", "In the supercell the potential has 1.21 eV for the saddle that limits its own easiest path, and on the same structures, with no atom moved, a second potential, PET-OMat, has 1.24 eV."]}, "run_times": {"this_property": ["The learned potential PET-MAD, relaxations and nudged elastic bands for an interstitial's hops, then single points of the smaller cell in PET-OMat (65 atoms, at least 4 paths, minima and saddles relaxed again with 321 atoms): 71 s on 16 vCPUs (Intel Xeon).", "The learned potential PET-MAD, finite-difference Hessian to precondition DFT's steps, 4 runs (65 atoms): 39 to 49 s each on 4 vCPUs, summing to 2.9 min.", "r²SCAN single point, 10 runs (65 atoms, 1 k-point, charged cell): 14 to 24 s each on 4 vCPUs (AMD EPYC), summing to 3.2 min.", "Together these used 44 vCPU-minutes."]}}